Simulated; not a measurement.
{"formula": "Ba3Pt2ZrO9", "space_group": "P6_3/mmc", "property": "Seebeck coefficient against doping and temperature", "of": {"carriers": "electrons"}, "method": {"name": "Boltzmann equation at a constant relaxation time, on HSE06's bands with spin–orbit coupling, as our own script fitted them to its levels and r²SCAN's", "program": "The DFT code and BoltzTraP2 26.3.1", "known_error": "In our only tests with gaps over 1 eV in r²SCAN, on three oxides and TiCoSb, whose gaps reach 2.2 eV, it fell short of all 14 measured coefficients, typically by a third. Our checks add no k-points between the lines that a note describes, so a value can occasionally be off by several times what they show, above all where many bands cross near an edge, as in a supercell."}, "notes": ["Each mass is that of one parabolic band with as many electrons and the same conductivity or Seebeck coefficient.", "The values without an axis are for grains of all orientations side by side.", "While one sign of carrier conducts, the coefficient depends on how the relaxation time changes with energy, and not on its length. The second set of values has scattering in proportion to the density of states, which in doped crystals missed measurements by more, nearly always falling short, and sometimes had the wrong sign.", "The highest power factor is sought among the dopings of 10¹⁷ to 10²¹ per cm³ that give the coefficient the carriers' own sign, and leave the Fermi level within 0.5 eV of the gap.", "Doping only moves the Fermi level in the static crystal's bands, which is crude at 10²¹ per cm³. Phonon drag and polarons are left out, and whether the crystal can be so doped or so heated isn't calculated.", "The remaining notes are on the crystal's structure and ground state.", "In our tests on compounds of Rh, Ir, Pd, Pt or Au with oxygen or a halogen, the gap in r²SCAN was typically 30 to 50% narrower than HSE06's, which may itself be too wide.", "With spin–orbit coupling a gap in r²SCAN is usually too narrow, so it needn't be nearer the real one than the gap without."], "caution": "The crystal's structure or ground state is in some doubt; see the notes after the results.", "structure": {"cell": {"a": 5.809, "c": 14.701}, "sites": [["Ba", "2b", 0, 0, 0.25], ["Ba", "4f", "1/3", "2/3", 0.0907], ["Pt", "4f", "1/3", "2/3", 0.6575], ["Zr", "2a", 0, 0, 0], ["O", "6h", 0.516, 0.032, 0.25], ["O", "12k", 0.1686, 0.3372, 0.5805]], "relaxed_in": "r²SCAN", "starting_structure": "a guess, made by putting other elements into another crystal's structure, and relaxing or resizing it with learned potentials"}, "values": {"net_doping_per_cm3": [1e+18, 1e+19, 1e+20, 1e+21], "seebeck_coefficient_microvolt_per_K": {"300 K": [-654, -457, -276, -134], "600 K": [-780, -582, -385, -198], "900 K": [-826, -628, -430, -235]}, "seebeck_coefficient_with_scattering_by_density_of_states_microvolt_per_K": {"300 K": [-524, -327, -140, null], "600 K": [-673, -475, -280, -114], "900 K": [-756, -558, -362, -184]}, "seebeck_coefficient_by_axis_microvolt_per_K": {"a": {"300 K": [-663, -467, -286, -145], "600 K": [-796, -597, -401, -214], "900 K": [-842, -644, -446, -251]}, "c": {"300 K": [-640, null, null, null], "600 K": [null, null, null, null], "900 K": [null, null, null, null]}}, "conductivity_over_relaxation_time_1e18_per_ohm_m_s": {"300 K": [0.0083, 0.082, 0.74, null], "600 K": [null, null, null, null], "900 K": [null, null, null, null]}, "conductivity_over_relaxation_time_by_axis_1e18_per_ohm_m_s": {"a": {"300 K": [0.0073, 0.072, 0.66, 4.7], "600 K": [0.0042, 0.042, 0.41, 3.7], "900 K": [0.0035, 0.035, 0.35, 3.3]}, "c": {"300 K": [0.01, null, null, null], "600 K": [null, null, null, null], "900 K": [null, null, null, null]}}, "fermi_level_above_the_conduction_band_bottom_eV": {"300 K": [-0.12, -0.06, 0.0, 0.07], "600 K": [-0.34, -0.22, -0.1, 0.03], "900 K": [-0.57, -0.39, -0.21, -0.02]}, "conductivity_mass_in_electron_masses": {"300 K": [3.4, 3.5, 3.8, null], "600 K": [null, null, null, null], "900 K": [null, null, null, null]}, "seebeck_mass_in_electron_masses": {"300 K": [3.5, 3.5, 3.9, 5.2], "600 K": [4.6, 4.6, 4.6, 4.7], "900 K": [4.4, 4.4, 4.4, 4.3]}, "highest_power_factor_over_relaxation_time_1e10_W_per_m_K2_s": {"300 K": null, "600 K": null, "900 K": null}, "doping_at_that_power_factor_per_cm3": {"300 K": null, "600 K": null, "900 K": null}, "seebeck_coefficient_at_that_power_factor_microvolt_per_K": {"300 K": null, "600 K": null, "900 K": null}, "gap_of_these_bands_eV": 3.51}, "ground_state": {"method": "r²SCAN", "program": "dft", "energy_above_hull_meV_per_atom": 0, "magnetic_order": "none"}, "notes_on_the_results": {"notes": ["The bands are r²SCAN's, corrected by a fit to HSE06's own levels at 24 k-points. Near the edges the fit misses a point that is left out of it by about 5 meV, on average.", "The bands have a gap of 3.51 eV, against a gap of 2.23 eV in r²SCAN with spin–orbit coupling.", "The sums count the calculated bands' states within 1.2 eV of the band edges, with BoltzTraP2's limit on the Fermi function's argument (fd._FD_XMAX) set to 60. For the second set, our script finds the mean squared velocity at each energy in bins of 0.005 meV, on up to eight randomly shifted k-meshes.", "BoltzTraP2 interpolated the bands from 63 k-points that symmetry leaves distinct, and misses further points near the edges by about 2 meV. The crystal's lattice planes lie up to 14.7 Å apart, so each k-point near a band edge was put on a line of 12 across the zone, at right angles to those planes. As a check, the sums were repeated with lines of half as many, and with a Fourier series that is smoother from one line to the next, each time with other random shifts. That changes the given tables of Seebeck coefficients and conductivities by 5% or less, with a coefficient's size taken as at least 86 μV/K and at most 500. Any that it changes by over 5%, or doesn't give, is null, as is an axis's coefficient wherever its conductivity is. So is any mass or power factor that rests on one, or itself changes by over 10%, or whose best doping isn't settled.", "The remaining notes are on the crystal's structure and ground state.", "The ground state's band edges weren't searched for again with spin–orbit coupling, so its gap with that may be too wide."]}, "run_times": {"this_property": ["r²SCAN+SOC single point with band energies, 3 runs (30 atoms, 32 k-points): from 32 s (bands at 6 k-points) to 72 s (bands at 39 k-points) on 16 vCPUs (Intel Xeon), summing to 2.6 min.", "Gaussian-process model of a hybrid's correction to the bands, 2 runs: 1 to 2 s each on 4 vCPUs.", "HSE06+SOC single point with band energies, 3 runs (30 atoms, 18 k-points, bands at 6 k-points, light settings): 5.4 to 7.9 min each on 16 vCPUs (Intel Xeon), summing to 20 min.", "r²SCAN+SOC single point with band energies (30 atoms, 32 k-points, bands at 50 k-points): 2.4 min on 16 vCPUs (Intel Xeon).", "BoltzTraP2, band interpolation and Boltzmann transport, 3 runs (30 atoms, 18 bands): from 8 s (36 irreducible k-points) to 11 s (63 irreducible k-points) on 4 vCPUs (AMD EPYC), summing to 30 s.", "Together these used 6.8 vCPU-hours."]}}